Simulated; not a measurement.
{"formula": "ZrF4", "space_group": "P2_1/c", "property": "Bader charges", "method": {"name": "r²SCAN, with Bader's analysis of the density", "program": "our DFT code", "known_error": "In our tests on over 100 crystals, our DFT code's and VASP's mean charges of an element differed by 0.01 e in the median, and by about 0.3 e at most, in perchlorates, where our DFT code's match a calculation with all the electrons."}, "notes": ["A Bader charge is not an oxidation state: in a salt it's usually smaller, and in an alloy it also counts how the atoms share the space.", "Our own script averages the atoms' charges, and gives any maximum of the density on a bond between two like atoms of a non-metal or metalloid to those atoms.", "The remaining notes are on the crystal's structure and ground state.", "The measured crystal that matches it was made under high pressure, and may be only metastable at normal pressure.", "The gap of a halide in r²SCAN is typically 25 to 35% too narrow, by our tests."], "structure": {"cell": {"a": 5.589, "b": 5.602, "c": 7.981, "beta": 105.93}, "sites": [["Zr", "4e", 0.2117, 0.1667, 0.1698], ["F", "4e", 0.0052, 0.0398, 0.7086], ["F", "4e", 0.1413, 0.6579, 0.5214], ["F", "4e", 0.3132, 0.2407, 0.4522], ["F", "4e", 0.4826, 0.0422, 0.7348]], "relaxed_in": "r²SCAN", "starting_structure": "a measured one from the Crystallography Open Database"}, "values": {"mean_charges_e": {"Zr": 2.93, "F": -0.73}, "mean_basin_volumes_Å3": {"Zr": 9.3, "F": 12.7}}, "ground_state": {"method": "r²SCAN", "program": "our DFT code", "energy_above_hull_meV_per_atom": 0, "magnetic_order": "none"}, "run_times": {"this_property": ["Our DFT code, r²SCAN single point with Bader charges (20 atoms, 180 k-points): 6 s on 16 vCPUs (AMD EPYC)."]}}